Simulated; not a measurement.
{"step": "O2* → 2 O*", "covered_by": "(Cp)*, 3 in the cell, or 1.9 a nm²", "abbreviations": {"Cp": "cyclopentadienyl, C5H5"}, "face": "Ir(111)", "about": "Part of a network of reactions for the thermal atomic layer deposition of Ir on itself. The slab was cut from the crystal at rev-vdW-DF2's lattice (a = 3.859 Å), and is 11.1 Å thick, with its lowest 67% of atoms held. In rev-vdW-DF2's tests of this slab with Cl, CO and an adatom, a finer k-mesh than the energies' moved an energy of adsorption by up to 0.02 eV (1.0%), a wider cell (where the site was the same) by 0.05 eV (2.3%), and more held layers by 0.06 eV (2.9%), where the percentages are of those energies' mean size.", "method": "Plane-wave PAW DFT in our DFT code. rev-vdW-DF2 made the structures and vibrations, from starts that learned potentials proposed, and r²SCAN+rVV10, optB88-vdW and RPBE are single points on those structures. optB88-vdW is close kin to rev-vdW-DF2, so their agreement shows little. RPBE has no dispersion, so it binds large fragments too weakly, to the slab and to each other. A star marks what is adsorbed. Energies are electronic, with no zero-point energy unless they say so. PET-MAD ran with D3 dispersion. The slab is Ir150, with its lowest 100 atoms held, in a cell of 1.61 nm² by 27.5 Å, with a dipole correction. Its k-mesh is 2×2 shifted for structures and 3×3 shifted for energies, which are extrapolated from a Gaussian smearing of 0.2 eV. Each energy had a search for lower electronic states. rev-vdW-DF2's also tested for a magnet, and the other methods have spin only where it found one. In a bond or a structure the slab's atoms are marked (s) and the layer's (l), and z is from the slab's highest atom under the layer alone. Atoms count as bonded within 1.22 times the sum of their covalent radii plus 0.1 Å, and hollows of different stacking aren't told apart. Wavenumbers are with the slab held still, so by the reduced mass the stretch of a bond to one of its atoms is too low, by up to about half where that atom is much the lighter. The layer is held still too, so the stretch of a heavy atom's bond to one of its light atoms can be several times too low. The layer's copies are spectators, and whatever the equation names is added to them. Every structure has that same count, which stay whole on the slab but are arranged anew, and its energy is taken against the layer alone, as its own search arranged it, which needn't be the lowest way. What is added can squeeze the spectators into the rest of a small cell, which can cost more than on a wide face at this coverage. Only a metal atom that is added, bare or in a complex, may bond to spectators, and not if one of its ligands is their like. Any other bond to one counts as another species, and so as another step. Whether such a layer would form, or last at a process's temperature, isn't tested here. Each reactant and product is at its lowest found, in a cell of its own with the whole layer. But O2* was sought by landing the free molecule, so a lower form may lie behind a barrier. A path may pass through such a form, and the values still count from the given one.", "the_layer_alone_in_rev-vdW-DF2": {"copies_by_their_bonds": {"C to 1 Ir (×5)": 3}}, "search": "The learned potential PET-MAD began 18 scans and 40 guesses with the bonds half made, tried tops in 112 further arrangements of the spectators, and refined the lowest. DFT tried 4 of its lowest paths, and a lower one may exist. Moves between sites, of the spectators too, are taken to be faster than the step.", "known_errors": ["Against 15 barriers of small molecules on Ru, Rh, Ir and NiAl, derived from measurements (three are those of functionals that match molecular beams, one of them RPBE), the mean absolute error was 0.41 eV (46% of the mean size) in rev-vdW-DF2, 0.50 (55%) in r²SCAN+rVV10, 0.35 (39%) in optB88-vdW and 0.16 (18%) in RPBE. On average rev-vdW-DF2 put the 7 from the gas 0.56 eV (77%) too low, the 5 splittings on the surface 0.29 eV (31%) too low and the 3 recombinations 0.28 eV (22%) too high. In rev-vdW-DF2, 29 differences between them of over 0.2 eV (0.87 on average) were 58% off, and 86% had the right sign. So rev-vdW-DF2 missed our pass mark (0.2 eV and 25%, with differences under 50% off and 85% right in sign). RPBE met it. Trends between faces are barely tested. No measured case had a halogen, a precursor or a large ligand, or was on Mo or a silicide.", "That check is of clean faces. Among spectators only two values were checked, water's binding among O on Ru and CO's barrier to burning among O on Rh (with 0.44 of a layer, against the measured 0.5), and the mean absolute error was 0.18 eV (20% of the mean size) in rev-vdW-DF2, 0.33 (37%) in r²SCAN+rVV10, 0.18 (21%) in optB88-vdW and 0.27 (30%) in RPBE. These are too few for a pass.", "A lower arrangement may exist. A fragment that is no step's reactant has seldom had such a start.", "Of 161 random states and tops on covered faces, a search twice as long from another seed found one lower by over 0.1 eV for 29 (18%), by 1.12 eV at most, and only a higher one for 25. It found one for 1 of the 2 that had none.", "In 14 random cases with no spin in the narrower cells, VASP's r²SCAN+rVV10 gave the saddles' heights over their two ends within 0.008 eV of this program's on average (1.0% of their mean size), and 0.04 eV at worst."], "outcome": "The top is a saddle that was converged on DFT's forces, with a negative curvature along its mode. DFT relaxations from its two sides gave the structures before and after it. Those could stop at 0.05 eV/Å, so either may be a shelf and no true minimum.", "top_above_the_reactants_eV": {"covered": {"rev-vdW-DF2": 0.06, "r²SCAN+rVV10": 0.15, "optB88-vdW": 0.04, "RPBE": 0.07, "range": "0.11 eV, of values near zero (0.11 eV without RPBE)"}, "clean": {"rev-vdW-DF2": 0.13, "r²SCAN+rVV10": 0.22, "optB88-vdW": 0.1, "RPBE": 0.13}}, "top_above_the_free_molecule_eV": {"covered": {"rev-vdW-DF2": -1.63, "r²SCAN+rVV10": -1.49, "optB88-vdW": -1.7, "RPBE": -0.86, "range": "0.84 eV, 59% of their mean size (0.21 eV without RPBE)", "signs": "agree"}, "clean": {"rev-vdW-DF2": -1.46, "r²SCAN+rVV10": -1.32, "optB88-vdW": -1.51, "RPBE": -0.73}}, "top_above_the_products_eV": {"covered": {"rev-vdW-DF2": 2.34, "r²SCAN+rVV10": 2.65, "optB88-vdW": 2.27, "RPBE": 2.01, "range": "0.64 eV, 28% of their mean size (0.38 eV without RPBE)"}, "clean": {"rev-vdW-DF2": 2.5, "r²SCAN+rVV10": 2.8, "optB88-vdW": 2.47, "RPBE": 2.3}}, "reaction_energy_eV": {"covered": {"rev-vdW-DF2": -2.28, "r²SCAN+rVV10": -2.5, "optB88-vdW": -2.24, "RPBE": -1.95, "range": "0.55 eV, 25% of their mean size (0.26 eV without RPBE)", "signs": "agree"}, "clean": {"rev-vdW-DF2": -2.37, "r²SCAN+rVV10": -2.57, "optB88-vdW": -2.37, "RPBE": -2.16}}, "rise_of_the_top_from_the_clean_face_eV": {"rev-vdW-DF2": -0.17, "r²SCAN+rVV10": -0.17, "optB88-vdW": -0.19, "RPBE": -0.12, "range": "0.07 eV, 43% of their mean size (0.02 eV without RPBE)", "signs": "agree"}, "rates": {"about": "By transition-state theory, at kT/h over the highest in free energy of the top and the two sides, with no tunnelling, diffusion or count of equivalent paths. Where two fragments meet, a constant is per site, and is to be multiplied by both coverages. The adsorbate's atoms vibrate harmonically on a rigid slab, with imaginary modes and those under 50 cm⁻¹ raised to that, which understates the entropy of what is loosely bound. They leave out the layer's own vibrations and the entropy of its arrangements.", "°C": [200, 300, 400], "forward": {"rev-vdW-DF2_zero_point_change_to_the_top_eV": -0.03, "rev-vdW-DF2_prefactor_over_the_top_at_300_°C_per_s": "8.6e+12", "log10_rate_constant_per_s": {"rev-vdW-DF2": [12.5, 12.6, 12.7], "r²SCAN+rVV10": [11.6, 11.9, 12.1], "optB88-vdW": [12.8, 12.9, 12.9], "RPBE": [12.5, 12.6, 12.7], "range": [1.2, 1.0, 0.8], "range_without_RPBE": [1.2, 1.0, 0.8]}}, "backward": {"rev-vdW-DF2_zero_point_change_to_the_top_eV": -0.04, "rev-vdW-DF2_prefactor_over_the_top_at_300_°C_per_s": "2.1e+13", "log10_rate_constant_per_s": {"rev-vdW-DF2": [-11.3, -6.9, -3.9], "r²SCAN+rVV10": [-14.6, -9.7, -6.2], "optB88-vdW": [-10.6, -6.4, -3.4], "RPBE": [-7.8, -4.1, -1.5], "range": [6.8, 5.6, 4.7], "range_without_RPBE": [4.0, 3.3, 2.8]}}, "from_the_gas": {"about": "Of an ideal gas that is trapped at every collision, and then either leaves or takes this step, on 15 sites a nm². It assumes a free way to where the path begins, which may be a ready hole in the layer, so the real chance may be orders of magnitude lower.", "collisions_per_site_and_s_at_10_Pa": [14000.0, 13000.0, 12000.0], "log10_chance_per_collision_if_the_way_in_is_free": {"rev-vdW-DF2": [0.0, 0.0, 0.0], "r²SCAN+rVV10": [0.0, 0.0, 0.0], "optB88-vdW": [0.0, 0.0, 0.0], "RPBE": [0.0, 0.0, 0.0], "range": [0.0, 0.0, 0.0], "range_without_RPBE": [0.0, 0.0, 0.0]}}}, "in_rev-vdW-DF2": {"apart": {"O2*": "O to 1 Ir (×2)", "O*": "O to 3 Ir"}, "along_the_path": {"before": {"eV_against_the_top_on_the_structures_mesh": -0.08, "parting_O1–O2_Å": 1.44, "bonded": "O to 1 Ir (×2)"}, "top": {"eV_against_the_top_on_the_structures_mesh": 0.0, "parting_O1–O2_Å": 1.67, "bonded": "O to 1 Ir (×2)"}, "after": {"eV_against_the_top_on_the_structures_mesh": -0.46, "parting_O1–O2_Å": 2.85, "bonded": "O to 1 Ir (×2)"}}, "at_the_top": {"bonds_to_the_slab_Å": {"O1–Ir(s)": [1.89], "O2–Ir(s)": [1.89]}, "bader_charge_e": -0.94, "bader_charges_e": {"O1": -0.47, "O2": -0.47}, "work_function_eV": {"the_layer_alone": 4.04, "with_it": 4.23}, "wavenumbers_cm-1": "373i 121 201 297 552 597", "to_the_nearest_spectators_Å": ["O2–H(l) 2.80", "O1–H(l) 2.80", "O1–H(l) 3.54"], "structure_Å": "O1 0.00 0.00 1.77; O2 0.83 -1.45 1.76; Ir(s) -0.27 0.44 -0.05; Ir(s) 1.09 -1.87 -0.06; H(l) 0.99 -4.18 2.36; H(l) 0.75 2.59 2.51; H(l) -3.24 -1.22 2.47"}}, "notes": ["Some of the clean face's values are from a cell of another width."], "doubts": ["The barrier to getting through the layer from the gas has no estimate here, and may be what limits this step.", "Some of these results are doubtful; see the notes after them."], "notes_on_the_results": {"doubts": ["In rev-vdW-DF2 1 of 4 starts of O2* didn't stay as they were. The lowest of those became 2 O*, 1.33 eV below the given state, which may be short-lived."]}, "run_times": ["a search for a fragment's layers with the learned potential PET-MAD (230 atoms): 4,885 s on 16 vCPUs (AMD EPYC).", "anneals by molecular dynamics, and relaxations with a learned potential, and not DFT (180 atoms): 146 s on one shared H100.", "relaxations with a learned potential, and not DFT (180 atoms): 1 s on one shared H100.", "rev-vdW-DF2 relaxation of a slab in our DFT code, 5 runs (180 atoms): 238 to 403 s each on 16 vCPUs (AMD EPYC, Intel Xeon).", "a run of our DFT code that needed more memory, 3 runs (180 to 182 atoms): 337 to 474 s each on 16 vCPUs (AMD EPYC, Intel Xeon).", "rev-vdW-DF2 single point on a slab in our DFT code, with a search for lower electronic states, 3 runs (180 to 182 atoms): 698 to 957 s each on 32 vCPUs (AMD EPYC, Intel Xeon).", "a search for a fragment's poses with the learned potential PET-MAD (152 atoms): 382 s on 16 vCPUs (Intel Xeon).", "a search for a step's saddles with the learned potential PET-MAD, 2 runs (152 to 182 atoms): 1,173 to 2,131 s each on 16 vCPUs (AMD EPYC, Intel Xeon).", "a search for a fragment's poses among spectators with the learned potential PET-MAD (182 atoms): 714 s on 16 vCPUs (Intel Xeon).", "rev-vdW-DF2 search for a saddle and its ends in our DFT code, with the learned potential PET-MAD choosing the steps (182 atoms): 4,522 s on 16 vCPUs (AMD EPYC).", "r²SCAN+rVV10 single point on a slab in our DFT code, with a search for lower electronic states, 2 runs (180 to 182 atoms): 763 to 1,218 s each on 16 vCPUs (Intel Xeon).", "optB88-vdW single point on a slab in our DFT code, with a search for lower electronic states, 2 runs (180 to 182 atoms): 444 to 483 s each on 16 vCPUs (Intel Xeon).", "RPBE single point on a slab in our DFT code, with a search for lower electronic states, 2 runs (180 to 182 atoms): 162 to 559 s each on 16 vCPUs (AMD EPYC, Intel Xeon).", "rev-vdW-DF2 single point on a slab in our DFT code, with a search for lower electronic states (180 atoms): 213 s on 16 vCPUs (Intel Xeon).", "rev-vdW-DF2 force constants of an adsorbate by finite differences in our DFT code (182 atoms): 1,703 s on 16 vCPUs (Intel Xeon)."]}